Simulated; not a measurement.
{"formula": "K4Ag3F10", "space_group": "I4/mmm", "property": "plasma frequency and Fermi velocity", "method": {"name": "r²SCAN", "program": "The DFT code and BoltzTraP2 26.3.1", "known_error": "In our tests on 28 metals, its plasma frequencies missed the measured ones by 13% in the median and were mostly too high, most of all in the magnets Fe and FeSn, at 1.7 and 2.6 times the measured."}, "notes": ["BoltzTraP2 interpolated the bands from 198 irreducible k-points. The sums over the Fermi surface are at 300 K, without spin–orbit coupling. The plasma frequency is Drude's, unscreened. All electrons are taken to have one mean free path λ, which isn't calculated. Correlations that make electrons heavier are left out.", "These are the figures of the magnetic order that is given, and can change much with that order.", "The remaining notes are on the crystal's structure and ground state.", "Without a U, r²SCAN can turn an insulating oxide or halide with moments into a metal.", "r²SCAN can give a metal moments that are too large, or that the real one lacks, and can choose the wrong order."], "caution": "Some of these results are doubtful; see the notes after them.", "values": {"plasma_frequency_eV": 2.44, "rms_fermi_velocity_1e5_m_per_s": 4.05, "resistivity_times_mean_free_path_1e-16_ohm_m2": 34.3, "lowest_plasma_frequency_eV": 0.09, "highest_plasma_frequency_eV": 2.99, "resistivity_times_mean_free_path_along_best_axis_1e-16_ohm_m2": 22.9, "resistivity_times_mean_free_path_along_worst_axis_1e-16_ohm_m2": null, "spin_polarisation_of_current_percent": -16}, "structure": {"cell": {"a": 4.332, "c": 30.178}, "sites": [["K", "4e", 0, 0, 0.2984], ["K", "4e", 0, 0, 0.4305], ["Ag", "2a", 0, 0, 0], ["Ag", "4e", 0, 0, 0.1423], ["F", "4c", 0, 0.5, 0], ["F", "4e", 0, 0, 0.0711], ["F", "4e", 0, 0, 0.214], ["F", "8g", 0, 0.5, 0.1401]], "relaxed_in": "r²SCAN", "starting_structure": "a calculated one from the Alexandria database"}, "ground_state": {"method": "r²SCAN", "program": "dft", "energy_above_hull_meV_per_atom": 13, "magnetic_order": "ferrimagnetic", "kind_of_order_is_decided_in_this_method": false}, "notes_on_the_results": {"notes": ["The plasma frequency is 2.99 eV in the ab plane and 0.09 along c, with a root mean square of 2.44.", "The resistivity times λ is 22.9 × 10⁻¹⁶ Ω m² in the ab plane and 21000 along c, with a harmonic mean of 34.3. A product of over 999 isn't given as a value, since it is only rough, and the k-mesh's noise can make it far too low.", "The mean plasma frequency is 1.58 eV for the majority spin and 1.87 eV for the minority spin, which add in squares. In these sums the two spins have 0.10 and 0.13 states per eV and atom, with root-mean-square velocities of 3.97 and 4.11 × 10⁵ m/s. With one relaxation time, the current's spin polarisation is 16%, in favour of the minority spin.", "A plasma frequency under 0.2 eV may be mostly the k-mesh's noise.", "The remaining notes are on the crystal's structure and ground state.", "The magnetic order is undecided, since the lowest states are too close to rank with confidence."]}, "run_times": {"this_property": ["r²SCAN single point with band energies, 5 runs (17 atoms, 392 k-points, spin-polarised): from 23 s (bands at 198 k-points) to 1.7 min (bands at 320 k-points) on 16 vCPUs, summing to 4.1 min.", "BoltzTraP2, band interpolation and Boltzmann transport, 3 runs (17 atoms, 10 bands): from 4 s (35 irreducible k-points) to 4 s (198 irreducible k-points) on 4 vCPUs (Intel Xeon), summing to 12 s.", "Together these used 66 vCPU-minutes."]}}